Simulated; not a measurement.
{"material": "amorphous Zr₃₇La₃₆Hf₂₇ oxynitride with 10% N", "nominal_atomic_percent": {"Hf": 9.88, "La": 13.17, "N": 6.34, "O": 57.07, "Zr": 13.54}, "how_its_cells_were_made": "The learned potential PET-MAD-S 1.6 cooled 6 melts of about 101 atoms (starting temperature 4300 to 4500 K) at 95 to 290 K/ps, with its pressure corrected to DFT's, to 45% of their starting temperature, and then to 300 K in a few ps. VASP, in r²SCAN+rVV10 without spin, then relaxed each glass's atoms and volume at 0 K. Springs kept the hot anions from pairing. So fast a quench leaves more disorder than a real glass has, and the composition may really crystallise or unmix.", "cell": "Number 1 of 5. One cell's values scatter about the glass's.", "atoms_in_the_cell": {"Hf": 10, "La": 13, "N": 7, "O": 57, "Zr": 14}, "structure": {"method": "A learned potential's quench, last relaxed in r²SCAN+rVV10 by our DFT code.", "cubic_cell_side_angstrom": 11.407, "positions_angstrom": {"Hf": [[0.3, 0.69, 3.57], [4.21, 4.75, 4.86], [6.01, 0.91, 6.3], [1.18, 2.69, 1.12], [7.05, 3.9, 6.09], [9.38, 6.82, 10.45], [9.34, 9.91, 10.55], [9.34, 6.16, 3.12], [2.39, 7.48, 6.73], [0.54, 8.64, 3.59]], "La": [[11.08, 1.26, 9.73], [1.87, 10.52, 0.93], [5.74, 10.79, 1.4], [0.81, 6.31, 1.09], [4.28, 7.34, 10.49], [1.85, 1.96, 6.79], [0.8, 4.8, 4.49], [9.72, 7.2, 6.82], [7.85, 4.25, 0.52], [4.05, 8.07, 3.41], [1.08, 5.06, 9.18], [6.97, 1.24, 9.96], [8.32, 9.77, 4.18]], "N": [[1.69, 0.16, 5.02], [4.55, 0.18, 10.71], [4.23, 6.94, 5.86], [10.05, 5.73, 8.79], [11.31, 6.78, 3.26], [11.31, 10.16, 10.34], [1.93, 1.17, 2.46]], "O": [[5.38, 8.6, 8.36], [3.0, 3.43, 8.77], [5.97, 8.91, 11.32], [8.08, 10.65, 2.04], [9.52, 0.67, 3.83], [7.0, 1.6, 1.01], [8.64, 2.99, 9.81], [2.44, 7.02, 8.71], [5.27, 5.86, 8.94], [8.9, 8.4, 0.42], [5.72, 4.01, 1.49], [3.22, 2.99, 0.64], [8.92, 3.04, 6.46], [7.48, 6.25, 10.85], [6.24, 4.44, 4.35], [0.16, 7.24, 10.42], [8.33, 2.91, 2.73], [2.87, 5.65, 0.0], [11.29, 3.16, 8.12], [8.87, 8.4, 9.09], [1.93, 8.32, 2.09], [3.36, 5.78, 3.37], [2.81, 9.3, 10.33], [0.25, 0.29, 7.56], [9.2, 0.47, 11.19], [7.41, 8.06, 6.69], [10.72, 9.55, 5.1], [5.74, 11.27, 8.11], [0.15, 8.51, 7.54], [8.82, 7.53, 4.38], [0.06, 10.32, 2.52], [6.31, 8.74, 2.81], [9.7, 4.67, 4.38], [1.59, 1.16, 11.05], [3.7, 10.41, 2.69], [1.51, 4.34, 2.22], [7.78, 5.41, 7.14], [9.87, 5.74, 0.84], [8.29, 10.9, 9.02], [7.59, 5.98, 2.2], [2.47, 9.52, 7.61], [4.96, 6.72, 1.33], [5.35, 2.94, 10.14], [2.66, 3.91, 5.7], [4.18, 1.13, 5.78], [1.94, 8.59, 5.02], [10.82, 1.84, 1.79], [5.52, 0.82, 3.3], [4.15, 3.13, 3.48], [5.25, 4.7, 6.66], [2.96, 0.76, 8.6], [7.12, 2.08, 4.99], [6.28, 2.55, 7.54], [7.2, 10.68, 6.09], [0.42, 3.62, 10.91], [11.38, 2.47, 4.73], [0.94, 6.13, 6.44]], "Zr": [[6.15, 2.7, 3.01], [0.8, 10.23, 6.38], [3.46, 1.85, 10.38], [9.42, 3.94, 8.25], [3.96, 10.51, 8.98], [6.86, 7.59, 1.19], [4.87, 3.96, 8.55], [9.37, 2.6, 4.53], [7.15, 9.64, 7.91], [3.44, 0.76, 3.76], [1.02, 8.74, 9.36], [5.83, 6.83, 7.18], [3.83, 4.73, 1.57], [8.88, 1.02, 1.74]]}}, "density": {"method": "The volume that VASP's r²SCAN+rVV10 gave after the learned potential's quench.", "known_error": "It was 4% from the measured density (root mean square) in 45 oxide glasses and dense films.", "g_per_cm3": 6.58}, "thermal_conductivity": {"method": "Calculated by the harmonic theory of Allen and Feldman, in r²SCAN+rVV10 without spin, by our plane-wave PAW DFT code. That relaxed the cell's atoms again at its volume, to 0.003 eV/Å, and found its force constants by perturbation theory, at 500 eV and Γ. They were interpolated to 4×4×4 wavevectors, with the long-ranged forces of the Born charges. A mode's diffusivity sums its couplings to the others by the heat flux, and we gave that sum's delta function a Gaussian's standard deviation of 1 meV, which is four spacings of the lower half of the modes. The modes have Bose–Einstein statistics, and the structure is frozen at every temperature. Anharmonicity, the long free paths of sound waves, any electrons' heat and a film's interfaces are left out.", "known_error": "It usually reads low, and it failed its check on films. For about 55 bulk oxide glasses at room temperature, it gave a median 0.8 of the measured value, and 0.65 to 1.1 for eight in ten. About a quarter of those were measured as diffusivities, which we multiplied by our own heat capacities. For 19 oxide and nitride films the median was 0.8 too, but that range was 0.5 to 1.6, and it predicted the changes between one laboratory's films no better than assuming none. In–Zn and In–Ga–Zn oxides read 0.45 to 0.75, and no oxide of Hf or Zr could be checked. Other temperatures are nearly unchecked, and the cold values can be much lower still, as Si₃N₄'s was at 100 K.", "at_300_k_w_per_m_k": 0.739, "along_x_y_and_z_at_300_k_w_per_m_k": [0.706, 0.813, 0.697], "by_temperature_w_per_m_k": {"100 K": 0.386, "150 K": 0.524, "200 K": 0.623, "250 K": 0.691, "300 K": 0.739, "400 K": 0.797, "500 K": 0.828, "600 K": 0.847}}, "dielectric_response": {"method": "Perturbation theory in r²SCAN+rVV10 by our DFT code, on a shifted 2×2×2 mesh, with the ions' part from the harmonic modes at Γ. One soft mode can dominate that part in a cell.", "known_error": "These weren't themselves checked against measurements. In 356 oxide cells both constants were a median 2% above those of a method in VASP, whose static constant erred by about 25% against measured oxides. That one was 1.6 to 1.8 times too high for five of nine films with much La or Zr, and only 0.4 to 0.6 of the four highest measured constants, those of Nb₂O₅, SrTa₂O₆, LaLuO₃ and a bismuth borate.", "electronic_dielectric_constant": 4.5, "static_dielectric_constant": 21.6, "mean_born_charges_e": {"Hf": 4.48, "La": 4.22, "N": -3.1, "O": -2.54, "Zr": 4.77}}, "notes_on_the_results": {"remarks": ["1 of the 6 melts showed Bragg peaks at first, and ended amorphous only when cooled again, faster.", "One melt gave no relaxation. The relaxation stalled."]}, "run_times": ["r²SCAN+rVV10 relaxation, perturbation theory with a field and Allen–Feldman sums in our DFT code (101 atoms): 662 s on 16 vCPUs (AMD EPYC)."]}